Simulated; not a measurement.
{"formula": "Sr6PdN", "space_group": "C2/m", "property": "one free layer's structure and bands, and the energy to peel it off the crystal", "method": {"name": "r²SCAN+rVV10", "program": "dft", "known_error": "Layers with moments or a Hubbard U are all but untested against measurement, and in our tests of r²SCAN+rVV10 on others its exfoliation energies lay within the wide scatter of measurements for three crystals and 35% under the one measurement for a fourth, and of gapless layers only graphene has been compared, whose work function it put 0.3 eV too low."}, "notes": ["The layer's values leave out spin–orbit coupling.", "r²SCAN can give a metal moments that the real one lacks, so the layer's may be false, and so may the bands that it has with them.", "The layer was relaxed with about 14 Å of vacuum between its images, keeping its symmetry, and wasn't tested for distortions or unstable vibrations. Its cell is converged to about 0.3% by its stress, with any steps made between relaxations in fixed cells.", "The space group and the ground state are the bulk crystal's, as are the sizes of the errors in the later notes, though their warnings about the method hold for the layer too."], "caution": "Some of these results are doubtful; see the notes after them.", "values": {"exfoliation_energy_meV_per_Å2": 49.7, "exfoliation_energy_meV_per_atom": 302, "layer_band_gap_eV": 0.0, "layer_states_at_fermi_level_per_eV_per_atom": 0.56, "layer_work_function_eV": 2.77, "layer_magnetic_order": "ferromagnetic", "layer_net_moment_μB_per_formula_unit": 0.59, "layer_thickness_between_outermost_nuclei_Å": 3.67, "layer_strain_when_freed_percent": {"least": -2.0, "greatest": 0.4}, "layer_spacing_in_the_crystal_Å": 6.29, "shortest_contact_between_layers_Å": 4.39}, "structure": {"free_layer": {"layer_group_in_its_standard_setting": "p112/m", "cell": {"a": 7.004, "b": 7.099, "gamma": 106.19}, "columns": ["element", "x", "y", "height_Å"], "atoms": [["Sr", 0.2687, 0.2814, -1.837], ["Sr", 0.7313, 0.7186, -1.837], ["Sr", 0.2738, 0.7387, 0.0], ["Sr", 0.7262, 0.2613, 0.0], ["Sr", 0.2687, 0.2814, 1.837], ["Sr", 0.7313, 0.7186, 1.837], ["Pd", 0.0, 0.0, 0.0], ["N", 0.5, 0.5, 0.0]], "relaxed_in": "r²SCAN+rVV10"}, "bulk_crystal": {"cell": {"a": 7.208, "b": 12.581, "c": 7.059, "beta": 107.44}, "sites": [["Sr", "4i", 0.2589, 0, 0.7159], ["Sr", "8j", 0.2126, 0.3525, 0.7372], ["Pd", "2a", 0, 0, 0], ["N", "2d", 0, 0.5, 0.5]], "relaxed_in": "r²SCAN+rVV10", "starting_structure": "a calculated one from the Alexandria database"}}, "ground_state": {"method": "r²SCAN+rVV10", "program": "dft", "energy_above_hull_meV_per_atom": 68, "magnetic_order": "none"}, "notes_on_the_results": {"notes": ["Those differ slightly, which adds to the error of any difference between the runs, and can by itself fail a check.", "Unlike the crystal, the free layer has moments, from a start with parallel spins, which alone was tried.", "The shortest contact between the crystal's layers is Sr–Sr, which may be partly a chemical bond, unlike those in the van der Waals crystals of our tests."]}, "run_times": {"this_property": ["r²SCAN+rVV10 single point, 6 runs (8 atoms, 704 k-points): 24 to 32 s each on 16 vCPUs (AMD EPYC), summing to 2.9 min.", "r²SCAN+rVV10 single point, 4 runs (8 atoms, 64 k-points, cell with vacuum): from 21 s to 8.6 min (spin-polarised) on 16 vCPUs (AMD EPYC), summing to 18 min.", "r²SCAN+rVV10 relaxation in a fixed cell, 13 runs (8 atoms, 64 k-points, cell with vacuum): from 42 s (2 steps) to 20 min (spin-polarised, 7 steps) on 16 vCPUs, summing to 2.5 h.", "r²SCAN+rVV10 relaxation in a fixed cell, 3 runs (8 atoms, 64 k-points, spin-polarised, cell with vacuum): from 57 s (5 steps) to 77 s (4 steps) on 16 vCPUs (AMD EPYC), summing to 3.4 min.", "r²SCAN+rVV10 single point with band energies, 3 runs (8 atoms, 64 k-points, bands at 94 k-points, spin-polarised, cell with vacuum): 4.3 to 6.8 min each on 16 vCPUs, summing to 16 min.", "Together these used 50 vCPU-hours."]}}